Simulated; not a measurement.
{"fragment": "cyclo[C(CCH)CHCHCHCHCH]", "formula": "C8H6", "face": "Mo(110)", "about": "Part of a network of reactions for the thermal atomic layer deposition of Mo on itself. The slab was cut from the crystal at rev-vdW-DF2's lattice (a = 3.149 Å), and is 6.7 Å thick, with its lowest 50% of atoms held. In rev-vdW-DF2's tests of this slab with Cl, CO and an adatom, a finer k-mesh than the energies' moved an energy of adsorption by up to 0.03 eV (1.5%), a wider cell (where the site was the same) by 0.02 eV (0.8%), and more held layers by 0.02 eV (0.9%), where the percentages are of those energies' mean size. ", "method": "Plane-wave PAW DFT. rev-vdW-DF2 made the structures and vibrations, from starts that learned potentials proposed, and r²SCAN+rVV10, optB88-vdW and RPBE are single points on those structures. optB88-vdW is close kin to rev-vdW-DF2, so their agreement shows little, and RPBE has no dispersion, so it binds large fragments too weakly. A star marks what is adsorbed. Each fragment is alone in its cell on a clean face, where a film that grows is crowded and rough. Energies are electronic, with no zero-point energy unless they say so. The slab is Mo64, with its lowest 32 atoms held, in a cell of 1.12 nm² by 22.5 Å, with a dipole correction. Its k-mesh is 2×2 shifted for structures and 3×3 for energies, which are extrapolated from a Gaussian smearing of 0.2 eV. Each energy had a search for lower electronic states. rev-vdW-DF2's also tested for a magnet, and the other methods have spin only where it found one. Free molecules and solids were relaxed in rev-vdW-DF2 too, in cells and meshes of their own, and each method has one cutoff for them and the slab. Atoms count as bonded within 1.22 times the sum of their covalent radii plus 0.1 Å, and hollows of different stacking aren't told apart. Wavenumbers are with the slab held still, so by the reduced mass the stretch of a bond to one of its atoms is too low, by up to about half where that atom is much the lighter.", "search": "The learned potential PET-MAD relaxed 64 starts, which were made by docking it at random sites. It then tried 32 changes to the lowest. Another learned potential relaxed 96 more starts. DFT relaxed 5 of the proposed structures.", "known_errors": ["Against 9 binding energies of H, O and small molecules on Ru, Rh and Ir, derived from measurements, the mean absolute error was 0.33 eV (29% of the mean size) in rev-vdW-DF2, 0.49 (43%) in r²SCAN+rVV10, 0.33 (29%) in optB88-vdW and 0.29 (25%) in RPBE. In rev-vdW-DF2, all of them were too strong. RPBE's error is mostly that of NH₃ and two alkanes, which it binds too weakly or not at all. In rev-vdW-DF2, 7 differences between them of over 0.2 eV (0.61 on average) were 25% off, and 100% had the right sign. So rev-vdW-DF2 missed our pass mark (0.2 eV and 25%, with differences under 50% off and 85% right in sign). Trends between faces are barely tested. No measured case had a halogen, a precursor or a large ligand, or was on Mo or a compound.", "A random 75 early fragments were searched again, about three times as hard and from another seed. In rev-vdW-DF2 that found a state over 0.1 eV lower (3% of a mean formation energy) in 6 of them, by at most 0.8 eV. The larger ones among them had had about 50 to 65 starts on PET-MAD, where later ones have 112."], "first_starts_that_became_something_else_on_PET-MAD": {"cyclo[C(CCH)CCHCHCHCH]* + H*": 4, "cyclo[C(CCH)CHCHCCHCH]* + H*": 1, "cyclo[C(CCH)CCCHCHCH]* + 2 H*": 1, "[CH][C][C]1[CH]2[CH][CH][CH][CH]12*": 1}, "adsorption_energy_eV": {"reaction": "cyclo[C(CCH)CHCHCHCHCH](g) → cyclo[C(CCH)CHCHCHCHCH]*", "rev-vdW-DF2": -5.59, "r²SCAN+rVV10": -6.12, "optB88-vdW": -5.2, "RPBE": -3.5, "range": "2.62 eV, 51% of their mean size (0.92 eV without RPBE)", "signs": "agree"}, "formation_energy_eV": {"reaction": "8 CH4(g) → cyclo[C(CCH)CHCHCHCHCH]* + 13 H2(g)", "rev-vdW-DF2": 5.35, "r²SCAN+rVV10": 6.2, "optB88-vdW": 5.59, "RPBE": 8.25, "range": "2.90 eV, 46% of their mean size (0.85 eV without RPBE)", "signs": "agree"}, "desorption": {"about": "Whole, by detailed balance with an ideal gas, assuming that every collision sticks with no barrier, on 15 sites a nm². It may react sooner. The adsorbate's atoms vibrate harmonically on a rigid slab, with imaginary modes and those under 50 cm⁻¹ raised to that, which understates the entropy of what is loosely bound.", "°C": [200, 300, 400], "rev-vdW-DF2_zero_point_change_on_adsorbing_eV": -0.1, "free_energy_of_adsorption_at_10_Pa_eV": {"rev-vdW-DF2": [-4.18, -3.87, -3.56], "r²SCAN+rVV10": [-4.71, -4.4, -4.09], "optB88-vdW": [-3.79, -3.48, -3.17], "RPBE": [-2.1, -1.78, -1.47]}, "log10_rate_constant_per_s": {"rev-vdW-DF2": [-40.7, -30.2, -22.8], "r²SCAN+rVV10": [-46.3, -34.8, -26.8], "optB88-vdW": [-36.5, -26.7, -19.9], "RPBE": [-18.4, -11.8, -7.2], "range": [27.9, 23.0, 19.6], "range_without_RPBE": [9.8, 8.1, 6.9]}}, "in_rev-vdW-DF2": {"bonded": "C to 3 Mo (×3); C to 1 Mo (×3); C to 2 Mo (×2)", "bonds_to_the_slab_Å": {"C1–Mo(s)": [2.23, 2.33, 2.33], "C3–Mo(s)": [2.1, 2.31, 2.32], "C4–Mo(s)": [2.17], "C5–Mo(s)": [2.57, 2.63], "C7–Mo(s)": [2.23], "C9–Mo(s)": [2.62, 2.62, 2.64], "C11–Mo(s)": [2.23], "C13–Mo(s)": [2.57, 2.63]}, "own_bonds_Å": {"C1–C3": 1.42, "C3–C4": 1.48, "C4–C5": 1.47, "C5–C7": 1.43, "C7–C9": 1.46, "C9–C11": 1.46, "C4–C13": 1.47, "C11–C13": 1.43}, "bader_charge_e": -1.9, "bader_charges_e": {"C1": -0.55, "C3": -0.58, "C4": -0.1, "C5": -0.17, "C7": -0.18, "C9": -0.24, "C11": -0.18, "C13": -0.17}, "work_function_eV": {"clean": 4.84, "with_it": 4.13}, "d_band_centre_of_the_bonded_atoms_when_clean_eV": -0.21, "largest_move_of_a_slab_atom_Å": 0.12, "wavenumbers_cm-1": "104 176 184 228 254 280 301 438 450 460 497 528 555 562 620 665 679 700 764 818 833 835 893 949 967 1003 1014 1073 1080 1206 1263 1311 1320 1337 1342 1382 2907 2949 2954 2958 3073 3074", "poses_and_their_eV_above_it_on_the_structures_mesh": [["C to 3 Mo (×3); C to 1 Mo (×3); C to 2 Mo (×2)", 0.0], ["C to 3 Mo (×2); C to 1 Mo (×4); C to 2 Mo (×2)", 0.29], ["C to 3 Mo; C to 2 Mo (×3); C to 1 Mo (×4)", 0.95]], "structure_Å": "C1 0.00 0.00 1.65; H2 0.35 -0.25 2.66; C3 -1.15 0.82 1.50; C4 -2.25 1.60 2.12; C5 -3.60 1.02 2.16; H6 -3.67 -0.04 2.43; C7 -4.77 1.84 2.31; H8 -5.65 1.44 2.82; C9 -4.63 3.28 2.10; H10 -5.50 3.89 2.43; C11 -3.32 3.89 2.31; H12 -3.24 4.85 2.81; C13 -2.16 3.06 2.16; H14 -1.18 3.48 2.43; Mo(s) -1.38 -0.97 0.05; Mo(s) 1.32 -0.93 0.12; Mo(s) 0.45 1.63 0.05; Mo(s) -2.31 1.64 -0.05; Mo(s) -5.04 1.62 0.11; Mo(s) -3.21 4.21 0.11; Mo(s) -5.97 4.22 0.04"}, "run_times": ["a search for a fragment's poses with the learned potential PET-MAD (78 atoms): 183 s on 16 vCPUs (AMD EPYC).", "relaxations with a learned potential, and not DFT (78 atoms): 18 s on one shared H100.", "rev-vdW-DF2 relaxation of a slab, 6 runs (64 to 78 atoms): 29 to 113 s each on 16 vCPUs (AMD EPYC).", "rev-vdW-DF2 single point on a slab, with a search for lower electronic states, 3 runs (64 to 78 atoms): 19 to 253 s each on 16 vCPUs (AMD EPYC).", "r²SCAN+rVV10 single point on a slab, with a search for lower electronic states, 2 runs (64 to 78 atoms): 123 to 162 s each on 16 vCPUs (AMD EPYC).", "optB88-vdW single point on a slab, with a search for lower electronic states, 2 runs (64 to 78 atoms): 37 to 63 s each on 16 vCPUs (AMD EPYC).", "RPBE single point on a slab, with a search for lower electronic states, 2 runs (64 to 78 atoms): 32 to 45 s each on 16 vCPUs (AMD EPYC).", "rev-vdW-DF2 force constants of an adsorbate by finite differences in the DFT code, 3 runs (78 atoms): 395 to 492 s each on 16 vCPUs (AMD EPYC)."]}